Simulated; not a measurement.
{"formula": "MnCr2Se2S2", "space_group": "F-43m", "property": "magnetic ground state among collinear orders", "method": {"name": "r²SCAN", "program": "dft", "known_error": "On insulators without a U in our tests, it told rightly whether a magnet has a net moment or is an antiferromagnet in 124 of 135, missed measured ordered moments by 0.4 μB on average, and gave an order to 9 of 22 that really have none. Its competing phases and elements may have used one too. Put on one zero, their energies agreed within 0.13 meV per atom in nine of ten, but about one magnetic run in fifty ended in another state."}, "notes": ["The moments are spins alone, and a site's is that within a sphere whose radius is about 0.4 of its atom's shortest bond.", "A label such as Mn1 counts that element's sites, in the structure's order."], "caution": "Some of these results are doubtful; see the notes after them.", "values": {"magnetic_order": "ferrimagnetic", "kind_of_order_is_decided_in_this_method": true, "net_moment_μB_per_formula_unit": 6.0, "magnetisation_T": 0.5, "site_moments_μB": {"Mn1": 4.1, "Mn2": -4.21, "Cr": 2.87, "Se": -0.1, "S": -0.07}, "list_of_orders": [{"order": "the ground state's order (spins opposed in none of the Cr–Cr pairs at 3.55 Å, none at 3.80 Å, all of the Cr–Mn2 pairs at 4.30 Å and none of the Cr–Mn1 pairs at 4.33 Å)", "energy_meV_per_magnetic_atom": -7.3}, {"order": "parallel spins", "energy_meV_per_magnetic_atom": 0}, {"order": "spins opposed in 2/3 of the Cr–Cr pairs at 3.55 Å, none at 3.80 Å, 2/3 of the Cr–Mn2 pairs at 4.30 Å and half of the Cr–Mn1 pairs at 4.33 Å", "energy_meV_per_magnetic_atom": 9.8}, {"order": "Cr opposed to Mn (spins opposed in none of the Cr–Cr pairs at 3.55 Å, none at 3.80 Å, all of the Cr–Mn2 pairs at 4.30 Å and all of the Cr–Mn1 pairs at 4.33 Å)", "energy_meV_per_magnetic_atom": 27}]}, "measured": ["Measured on MnCr2S2Se2 (spinel, Fd-3m): saturation moment per atom 0.369 μB (1.5 K, extrapolated to zero field, magnetization)."], "structure": {"cell": {"a": 10.378}, "sites": [["Mn", "4a", 0, 0, 0], ["Mn", "4c", 0.25, 0.25, 0.25], ["Cr", "16e", 0.6203, 0.6203, 0.6203], ["Se", "16e", 0.8642, 0.8642, 0.8642], ["S", "16e", 0.3864, 0.3864, 0.3864]], "relaxed_in": "r²SCAN", "starting_structure": "a calculated one from the Materials Project"}, "ground_state": {"method": "r²SCAN", "program": "dft", "energy_above_hull_meV_per_atom": 11}, "notes_on_the_results": {"notes": ["By their coarse meshes of k-points, the list's energies can be several meV off.", "Spins are parallel out to 3.81 Å, and opposed in all of the Cr–Mn2 pairs at 4.29 Å and in none of the Cr–Mn1 pairs at 4.32 Å.", "This is the lowest state found from 12 collinear starts. The list's distances and energies, per Mn or Cr atom, are from rougher runs with fewer k-points, on the structure relaxed from parallel spins. With the two compared states relaxed and with the full k-points, this state lies 8.3 meV per Mn or Cr atom below parallel spins. The list leaves out further states, from +17.9 up.", "Without a U, the gap in r²SCAN of a compound with moments on an open d shell can be several times too narrow."]}}